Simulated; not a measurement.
{"formula": "Zr5TaN6", "space_group": "C2/m", "property": "orbital make-up of the electronic states", "method": {"name": "r²SCAN, with Löwdin's projections of the states", "program": "our DFT code", "known_error": "In our tests on 61 crystals, our DFT code and VASP agreed within 0.05 eV on a centre and 1 point on a share nine times in ten, but another choice of orbitals often changes a share by 10 to 60% of itself, and typically moves a centre by 0.1 eV, or by 0.3 for an early metal's d and 0.7 for a metal's p."}, "notes": ["Our DFT code projects the states on free atoms' orbitals, made orthogonal by Löwdin's method, and our own script averages over energy, so counts and shares are approximate.", "A shell's centre is the mean energy of the middle 80% of its filled states, over all its element's atoms, and its marks are the means around their 10% and 90% points. Its count includes its share of the bonds, so a formally empty shell has one too.", "What a shell has below the lowest energy that is counted, as in the 2s bands of N, O and F, is left out, so its count can be short.", "Energies are from the Fermi level, and states are counted down to −12 eV. A shell may have gaps between its marks, so its centre is a mean and needn't be a level. Weight in a distant band can pull a mark far out, and the centre too.", "Densities of states are of both spins, and are converged to about 5%, except beside narrow peaks and in dips. Those at the Fermi level are averaged over about 0.1 eV, so beside a steep edge they take in its tail.", "The rest of the states lies in shells that aren't named, such as most elements' outer s, or in no orbital, as between the atoms. Most metals' empty p shells aren't projected on, so their neighbours' counts and shares take in part of that weight.", "These states are calculated without spin–orbit coupling, which would split Ta 5d."], "values": {"filled_shells": {"Zr 4d": {"electrons_per_atom": 2.5, "centre_eV": -4.4, "lower_mark_eV": -7.1, "upper_mark_eV": -0.6}, "Ta 5d": {"electrons_per_atom": 3.3, "centre_eV": -4.32, "lower_mark_eV": -7.0, "upper_mark_eV": -0.5}, "N 2p": {"electrons_per_atom": 4.1, "centre_eV": -5.63, "lower_mark_eV": -7.2, "upper_mark_eV": -3.7}}, "states_at_the_fermi_level_per_eV_per_atom": 0.35, "mean_states_per_eV_per_atom_in_ranges_from_the_fermi_level": {"−1.5 to 0 eV": 0.26, "−0.3 to 0 eV": 0.33, "0 to 0.3 eV": 0.36, "0 to 1.5 eV": 0.4}, "shares_at_the_fermi_level_percent": {"Zr 4d": 61, "Ta 5d": 18, "N 2p": 17, "the rest": 4}, "states_at_the_fermi_level_per_eV_per_atom_of_its_element": {"Zr 4d": 0.52, "Ta 5d": 0.75, "N 2p": 0.12}}, "structure": {"cell": {"a": 5.569, "b": 9.656, "c": 5.575, "beta": 109.5}, "sites": [["Zr", "2a", 0, 0, 0], ["Zr", "4g", 0, 0.3333, 0], ["Zr", "4h", 0, 0.1659, 0.5], ["Ta", "2d", 0, 0.5, 0.5], ["N", "4i", 0.2548, 0, 0.7477], ["N", "8j", 0.2453, 0.3358, 0.7444]], "relaxed_in": "r²SCAN", "starting_structure": "a calculated one from the Alexandria database"}, "ground_state": {"method": "r²SCAN", "program": "our DFT code", "energy_above_hull_meV_per_atom": 72, "magnetic_order": "none"}, "notes_on_the_results": {"notes": ["Within 1.5 eV of the Fermi level the density of states, per eV and atom and averaged over about 0.1 eV, is highest (0.48) at the upper end of that range. Within 1.5 eV of the Fermi level it is lowest (0.18) at the lower end of that range."]}, "run_times": {"this_property": ["Our DFT code, r²SCAN single point with density of states (12 atoms, 448 k-points, 2,548-point k-mesh for the density of states): 36 s on 16 vCPUs (AMD EPYC)."]}}